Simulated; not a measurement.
{"material": "Si₀.₈₄₃₇₅Ge₀.₁₅₆₂₅/Si₀.₉₆₈₇₅Sn₀.₀₃₁₂₅ on Si₀.₇₅Ge₀.₂₅(001)", "family": "junctions of silicon, germanium and tin", "design": {"substrate": "Si0.75Ge0.25", "face": "001", "first": "Si0.84375Ge0.15625", "second": "Si0.96875Sn0.03125"}, "junction": "Si₀.₈₄₃₇₅Ge₀.₁₅₆₂₅/Si₀.₉₆₈₇₅Sn₀.₀₃₁₂₅ on Si₀.₇₅Ge₀.₂₅(001)", "substrate": "Si0.75Ge0.25", "face": "001", "method": "VASP. Each layer is strained to the substrate's lattice and relaxed in r²SCAN+rVV10. Its band edges are HSE06's, plus the shift that spin–orbit coupling gives the valence edge in r²SCAN. A superlattice of the two, relaxed in r²SCAN, lines them up. An alloy's conduction edge is the centre of its lowest unfolded valley. Its valence edge comes from the centre of its cell's three top levels, split again by the standard three-band formula, with its parents' calculated splitting under this strain and the cell's own strength of spin–orbit coupling.", "check_against_measurements": {"summary": "Against 19 measured junctions on (001), the barrier for holes missed by 0.10 eV on average, which passed narrowly. Most were measured by only one laboratory each, 17 have pure silicon as one side, and only three differ in tin, by up to 10%. The four barriers for electrons all join silicon to alloys with at most 35% germanium, so those in germanium-rich or tin alloys are unchecked, as are junctions of germanium with its tin alloys, the (110) face and the gaps.", "properties": {"barrier for holes": {"bar": "met", "least_change_taken_as_resolved": "0.2 eV"}, "barrier for electrons": {"bar": "missed, with only four measured junctions against the six needed, though those were 0.05 eV off on average", "least_change_taken_as_resolved": "0.2 eV"}}}, "limits": "The atoms are at rest and the interfaces abrupt. Each layer is taken as coherent and uniform, whether or not it could be grown so. This method's gaps are mostly too small, by up to about 0.3 eV in cubic III–V compounds, 0.5 in cubic II–VI ones and 0.9 in ZnO, so it can close a narrow gap that is really open. Against the centre of the top levels in cells of 256 atoms, in r²SCAN without spin–orbit coupling, an alloy's valence edge was mostly within 0.04 eV, but up to 0.12 too low in alloys of very unlike anions, whose highest, partly localised level lay up to 0.18 above it. The small cell also mixes the valleys, so the conduction edge can lie 0.3 eV above the cell's lowest level, and is then uncertain by about 0.1.", "definition": "A barrier is the step in energy that a carrier meets in passing from the first layer into the second, as the mean of the superlattice's two interfaces. For electrons it is the second layer's conduction edge less the first's, and for holes the first layer's valence edge less the second's.", "barriers_eV": {"HSE06": {"electrons": -0.057, "holes": 0.028}, "HSE06 with spin–orbit coupling": {"electrons": -0.057, "holes": 0.03}}, "alignment_as_calculated": "of type II, with electrons in the second layer and holes in the first, whose edges lie 0.95 eV apart, though its smaller barrier is near enough to zero for the method's error to change the type", "first_layer": {"material": "Si0.84375Ge0.15625", "cell": "one special quasirandom structure of 32 atoms", "unstrained_a_by_Vegards_law_A": 5.466, "mean_strain_in_plane_percent": 0.37, "strain_along_growth_axis_percent": -0.44, "mean_tensile_stress_in_plane_GPa": 0.8, "mean_bond_lengths_A": {"Ge–Ge": 2.436, "Si–Ge": 2.392, "Si–Si": 2.359}, "band_gap_eV": {"HSE06": 1.028, "HSE06 with spin–orbit coupling": 1.009}, "HSE06_valleys_above_conduction_edge_eV": {"Δ": [0.08, 0.08, 0.0], "X": [0.17, 0.16, 0.11], "L": [0.91, 0.91, 0.91, 0.92], "Γ": [2.15]}, "splitting_of_top_two_valence_bands_from_its_parents_under_this_strain_eV": 0.035, "small_cells_own_highest_level_above_the_valence_edge_eV": 0.002, "structure_before_relaxing": {"cell_A": [[7.758, 0.0, 0.0], [0.0, 7.758, 0.0], [0.0, 0.0, 10.895]], "symbols": ["Si", "Si", "Si", "Si", "Si", "Si", "Si", "Si", "Si", "Si", "Si", "Ge", "Si", "Si", "Si", "Ge", "Ge", "Si", "Si", "Si", "Si", "Si", "Si", "Si", "Si", "Ge", "Si", "Si", "Si", "Si", "Si", "Ge"], "positions_A": [[0.0, 0.0, 0.681], [1.94, 0.0, 2.043], [1.94, 1.94, 3.405], [0.0, 1.94, 4.766], [0.0, 0.0, 6.128], [1.94, 0.0, 7.49], [1.94, 1.94, 8.852], [0.0, 1.94, 10.214], [0.0, 3.879, 0.681], [1.94, 3.879, 2.043], [1.94, 5.819, 3.405], [0.0, 5.819, 4.766], [0.0, 3.879, 6.128], [1.94, 3.879, 7.49], [1.94, 5.819, 8.852], [0.0, 5.819, 10.214], [3.879, 0.0, 0.681], [5.819, 0.0, 2.043], [5.819, 1.94, 3.405], [3.879, 1.94, 4.766], [3.879, 0.0, 6.128], [5.819, 0.0, 7.49], [5.819, 1.94, 8.852], [3.879, 1.94, 10.214], [3.879, 3.879, 0.681], [5.819, 3.879, 2.043], [5.819, 5.819, 3.405], [3.879, 5.819, 4.766], [3.879, 3.879, 6.128], [5.819, 3.879, 7.49], [5.819, 5.819, 8.852], [3.879, 5.819, 10.214]]}, "structure_after_relaxing": {"cell_A": [[7.758, 0.0, 0.0], [0.0, 7.758, 0.0], [0.0, 0.0, 10.884]], "symbols": ["Si", "Si", "Si", "Si", "Si", "Si", "Si", "Si", "Si", "Si", "Si", "Ge", "Si", "Si", "Si", "Ge", "Ge", "Si", "Si", "Si", "Si", "Si", "Si", "Si", "Si", "Ge", "Si", "Si", "Si", "Si", "Si", "Ge"], "positions_A": [[0.001, 0.024, 0.701], [1.919, 0.009, 2.066], [1.937, 1.942, 3.417], [0.003, 1.939, 4.774], [0.003, 0.027, 6.143], [1.943, 0.011, 7.478], [1.94, 1.94, 8.84], [0.004, 1.937, 10.201], [0.023, 3.856, 0.68], [1.942, 3.868, 2.045], [1.959, 5.816, 3.386], [0.003, 5.819, 4.773], [-0.0, 3.852, 6.137], [1.939, 3.869, 7.472], [1.935, 5.819, 8.793], [0.004, 5.822, 10.199], [3.879, 0.029, 0.696], [5.84, 0.01, 2.067], [5.822, 1.919, 3.437], [3.876, 1.936, 4.767], [3.876, 0.004, 6.122], [5.815, 0.011, 7.479], [5.819, 1.944, 8.845], [3.876, 1.96, 10.18], [3.855, 3.851, 0.674], [5.816, 3.869, 2.045], [5.799, 5.839, 3.407], [3.876, 5.823, 4.765], [3.879, 3.875, 6.116], [5.819, 3.869, 7.473], [5.823, 5.816, 8.799], [3.876, 5.797, 10.176]]}}, "second_layer": {"material": "Si0.96875Sn0.03125", "cell": "one special quasirandom structure of 32 atoms", "unstrained_a_by_Vegards_law_A": 5.466, "mean_strain_in_plane_percent": 0.37, "strain_along_growth_axis_percent": -0.32, "mean_tensile_stress_in_plane_GPa": 0.7, "mean_bond_lengths_A": {"Si–Si": 2.361, "Si–Sn": 2.521}, "band_gap_eV": {"HSE06": 0.998, "HSE06 with spin–orbit coupling": 0.982}, "HSE06_valleys_above_conduction_edge_eV": {"Δ": [0.08, 0.08, 0.0], "X": [0.19, 0.19, 0.11], "L": [1.03, 1.03, 1.03, 1.03], "Γ": [2.11]}, "splitting_of_top_two_valence_bands_from_its_parents_under_this_strain_eV": 0.035, "small_cells_own_highest_level_above_the_valence_edge_eV": -0.019, "structure_before_relaxing": {"cell_A": [[7.758, 0.0, 0.0], [0.0, 7.758, 0.0], [0.0, 0.0, 10.895]], "symbols": ["Si", "Si", "Si", "Si", "Si", "Si", "Si", "Si", "Si", "Si", "Si", "Si", "Si", "Si", "Si", "Si", "Si", "Si", "Si", "Si", "Si", "Si", "Si", "Si", "Si", "Si", "Si", "Si", "Si", "Sn", "Si", "Si"], "positions_A": [[0.0, 0.0, 0.681], [1.94, 0.0, 2.043], [1.94, 1.94, 3.405], [0.0, 1.94, 4.766], [0.0, 0.0, 6.128], [1.94, 0.0, 7.49], [1.94, 1.94, 8.852], [0.0, 1.94, 10.214], [0.0, 3.879, 0.681], [1.94, 3.879, 2.043], [1.94, 5.819, 3.405], [0.0, 5.819, 4.766], [0.0, 3.879, 6.128], [1.94, 3.879, 7.49], [1.94, 5.819, 8.852], [0.0, 5.819, 10.214], [3.879, 0.0, 0.681], [5.819, 0.0, 2.043], [5.819, 1.94, 3.405], [3.879, 1.94, 4.766], [3.879, 0.0, 6.128], [5.819, 0.0, 7.49], [5.819, 1.94, 8.852], [3.879, 1.94, 10.214], [3.879, 3.879, 0.681], [5.819, 3.879, 2.043], [5.819, 5.819, 3.405], [3.879, 5.819, 4.766], [3.879, 3.879, 6.128], [5.819, 3.879, 7.49], [5.819, 5.819, 8.852], [3.879, 5.819, 10.214]]}, "structure_after_relaxing": {"cell_A": [[7.758, 0.0, 0.0], [0.0, 7.758, 0.0], [0.0, 0.0, 10.897]], "symbols": ["Si", "Si", "Si", "Si", "Si", "Si", "Si", "Si", "Si", "Si", "Si", "Si", "Si", "Si", "Si", "Si", "Si", "Si", "Si", "Si", "Si", "Si", "Si", "Si", "Si", "Si", "Si", "Si", "Si", "Sn", "Si", "Si"], "positions_A": [[0.019, -0.0, 0.709], [1.94, -0.0, 2.043], [1.94, 1.92, 3.378], [0.019, 1.921, 4.74], [0.003, 0.0, 6.133], [1.94, 0.0, 7.492], [1.94, 1.937, 8.851], [0.019, 1.921, 10.244], [-0.0, 3.879, 0.682], [1.94, 3.879, 2.041], [1.94, 5.838, 3.378], [0.019, 5.838, 4.74], [0.115, 3.879, 6.03], [1.94, 3.879, 7.486], [1.94, 5.821, 8.851], [0.019, 5.838, 10.244], [3.86, -0.0, 0.709], [5.819, 0.0, 2.045], [5.819, 1.94, 3.405], [3.86, 1.921, 4.74], [3.877, 0.0, 6.133], [5.819, 0.0, 7.498], [5.819, 1.825, 8.953], [3.86, 1.921, 10.244], [3.88, 3.879, 0.682], [5.819, 3.879, 2.043], [5.819, 5.818, 3.405], [3.86, 5.838, 4.74], [3.765, 3.879, 6.03], [5.819, 3.879, 7.492], [5.819, 5.933, 8.953], [3.86, 5.838, 10.244]]}}, "superlattice_before_relaxing": {"cell_A": [[7.758, 0.0, 0.0], [0.0, 7.758, 0.0], [0.0, 0.0, 32.672]], "symbols": ["Si", "Si", "Si", "Si", "Si", "Si", "Si", "Si", "Si", "Si", "Si", "Ge", "Si", "Si", "Si", "Ge", "Ge", "Si", "Si", "Si", "Si", "Si", "Si", "Si", "Si", "Ge", "Si", "Si", "Si", "Si", "Si", "Ge", "Si", "Si", "Si", "Si", "Si", "Si", "Si", "Ge", "Ge", "Si", "Si", "Si", "Si", "Ge", "Si", "Si", "Si", "Si", "Si", "Si", "Si", "Si", "Si", "Si", "Si", "Si", "Si", "Si", "Si", "Si", "Si", "Si", "Si", "Si", "Si", "Si", "Si", "Si", "Si", "Si", "Si", "Si", "Si", "Si", "Si", "Sn", "Si", "Si", "Si", "Si", "Si", "Si", "Si", "Si", "Si", "Si", "Si", "Si", "Si", "Si", "Si", "Si", "Si", "Si"], "positions_A": [[0.001, 0.024, 0.701], [1.919, 0.009, 2.066], [1.937, 1.942, 3.417], [0.003, 1.939, 4.774], [0.003, 0.027, 6.143], [1.943, 0.011, 7.478], [1.94, 1.94, 8.84], [0.004, 1.937, 10.201], [0.023, 3.856, 0.68], [1.942, 3.868, 2.045], [1.959, 5.816, 3.386], [0.003, 5.819, 4.773], [7.758, 3.852, 6.137], [1.939, 3.869, 7.472], [1.935, 5.819, 8.793], [0.004, 5.822, 10.199], [3.879, 0.029, 0.696], [5.84, 0.01, 2.067], [5.822, 1.919, 3.437], [3.876, 1.936, 4.767], [3.876, 0.004, 6.122], [5.815, 0.011, 7.479], [5.819, 1.944, 8.845], [3.876, 1.96, 10.18], [3.855, 3.851, 0.674], [5.816, 3.869, 2.045], [5.799, 5.839, 3.407], [3.876, 5.823, 4.765], [3.879, 3.875, 6.116], [5.819, 3.869, 7.473], [5.823, 5.816, 8.799], [3.876, 5.797, 10.176], [0.001, 0.024, 11.585], [1.919, 0.009, 12.95], [1.937, 1.942, 14.301], [0.003, 1.939, 15.658], [0.023, 3.856, 11.564], [1.942, 3.868, 12.929], [1.959, 5.816, 14.271], [0.003, 5.819, 15.657], [3.879, 0.029, 11.581], [5.84, 0.01, 12.951], [5.822, 1.919, 14.322], [3.876, 1.936, 15.652], [3.855, 3.851, 11.558], [5.816, 3.869, 12.93], [5.799, 5.839, 14.291], [3.876, 5.823, 15.649], [0.019, 0.0, 17.035], [1.94, 0.0, 18.37], [1.94, 1.92, 19.704], [0.019, 1.921, 21.066], [0.003, 0.0, 22.459], [1.94, 0.0, 23.818], [1.94, 1.937, 25.178], [0.019, 1.921, 26.571], [7.758, 3.879, 17.009], [1.94, 3.879, 18.368], [1.94, 5.838, 19.704], [0.019, 5.838, 21.066], [0.115, 3.879, 22.357], [1.94, 3.879, 23.812], [1.94, 5.821, 25.178], [0.019, 5.838, 26.571], [3.86, 0.0, 17.035], [5.819, 0.0, 18.372], [5.819, 1.94, 19.731], [3.86, 1.921, 21.066], [3.877, 0.0, 22.459], [5.819, 0.0, 23.825], [5.819, 1.825, 25.28], [3.86, 1.921, 26.571], [3.88, 3.879, 17.009], [5.819, 3.879, 18.37], [5.819, 5.818, 19.731], [3.86, 5.838, 21.066], [3.765, 3.879, 22.357], [5.819, 3.879, 23.818], [5.819, 5.933, 25.28], [3.86, 5.838, 26.571], [0.019, 0.0, 27.933], [1.94, 0.0, 29.267], [1.94, 1.92, 30.602], [0.019, 1.921, 31.964], [7.758, 3.879, 27.906], [1.94, 3.879, 29.265], [1.94, 5.838, 30.602], [0.019, 5.838, 31.964], [3.86, 0.0, 27.933], [5.819, 0.0, 29.269], [5.819, 1.94, 30.628], [3.86, 1.921, 31.964], [3.88, 3.879, 27.906], [5.819, 3.879, 29.267], [5.819, 5.818, 30.628], [3.86, 5.838, 31.964]]}, "superlattice_after_relaxing": {"cell_A": [[7.758, 0.0, 0.0], [0.0, 7.758, 0.0], [0.0, 0.0, 32.672]], "symbols": ["Si", "Si", "Si", "Si", "Si", "Si", "Si", "Si", "Si", "Si", "Si", "Ge", "Si", "Si", "Si", "Ge", "Ge", "Si", "Si", "Si", "Si", "Si", "Si", "Si", "Si", "Ge", "Si", "Si", "Si", "Si", "Si", "Ge", "Si", "Si", "Si", "Si", "Si", "Si", "Si", "Ge", "Ge", "Si", "Si", "Si", "Si", "Ge", "Si", "Si", "Si", "Si", "Si", "Si", "Si", "Si", "Si", "Si", "Si", "Si", "Si", "Si", "Si", "Si", "Si", "Si", "Si", "Si", "Si", "Si", "Si", "Si", "Si", "Si", "Si", "Si", "Si", "Si", "Si", "Sn", "Si", "Si", "Si", "Si", "Si", "Si", "Si", "Si", "Si", "Si", "Si", "Si", "Si", "Si", "Si", "Si", "Si", "Si"], "positions_A": [[-0.001, -0.001, 0.676], [1.921, 0.002, 2.044], [1.937, 1.941, 3.392], [0.004, 1.939, 4.755], [0.004, 0.03, 6.132], [1.943, 0.013, 7.469], [1.939, 1.94, 8.834], [0.005, 1.936, 10.198], [0.02, 3.88, 0.663], [1.944, 3.876, 2.027], [1.961, 5.817, 3.378], [0.004, 5.82, 4.764], [7.758, 3.85, 6.125], [1.939, 3.867, 7.463], [1.935, 5.82, 8.785], [0.004, 5.823, 10.194], [3.88, 0.005, 0.664], [5.838, 0.003, 2.048], [5.821, 1.918, 3.416], [3.875, 1.935, 4.749], [3.875, 0.007, 6.112], [5.815, 0.013, 7.47], [5.819, 1.944, 8.84], [3.875, 1.959, 10.176], [3.859, 3.875, 0.652], [5.814, 3.877, 2.034], [5.797, 5.841, 3.401], [3.875, 5.824, 4.758], [3.879, 3.873, 6.105], [5.819, 3.867, 7.464], [5.823, 5.816, 8.791], [3.875, 5.798, 10.173], [0.002, 0.025, 11.586], [1.918, 0.011, 12.958], [1.935, 1.944, 14.314], [-0.001, 1.946, 15.674], [0.026, 3.854, 11.56], [1.942, 3.866, 12.931], [1.958, 5.813, 14.275], [-0.001, 5.812, 15.661], [3.878, 0.031, 11.584], [5.841, 0.012, 12.956], [5.824, 1.925, 14.326], [3.881, 1.94, 15.661], [3.853, 3.85, 11.555], [5.816, 3.867, 12.923], [5.8, 5.833, 14.287], [3.88, 5.818, 15.648], [-0.007, 0.022, 17.026], [1.945, 0.002, 18.331], [1.947, 1.909, 19.7], [0.023, 1.916, 21.065], [0.003, -0.0, 22.465], [1.939, -0.001, 23.825], [1.94, 1.935, 25.183], [0.023, 1.915, 26.579], [7.757, 3.857, 17.05], [1.947, 3.876, 18.382], [1.941, 5.849, 19.695], [0.023, 5.842, 21.066], [0.117, 3.879, 22.357], [1.939, 3.88, 23.818], [1.94, 5.823, 25.184], [0.023, 5.843, 26.579], [3.887, -0.002, 17.001], [5.814, 0.002, 18.38], [5.812, 1.937, 19.744], [3.857, 1.916, 21.077], [3.876, -0.002, 22.469], [5.819, -0.001, 23.832], [5.818, 1.821, 25.291], [3.856, 1.916, 26.583], [3.881, 3.881, 17.015], [5.812, 3.877, 18.388], [5.818, 5.821, 19.739], [3.857, 5.842, 21.069], [3.762, 3.881, 22.361], [5.819, 3.88, 23.826], [5.818, 5.937, 25.291], [3.856, 5.842, 26.583], [0.03, -0.001, 27.954], [1.938, -0.001, 29.321], [1.932, 1.951, 30.634], [-0.0, 1.942, 31.992], [7.76, 3.88, 27.9], [1.933, 3.88, 29.263], [1.934, 5.807, 30.636], [-0.0, 5.816, 31.991], [3.849, -0.0, 27.957], [5.82, -0.001, 29.275], [5.826, 1.946, 30.621], [3.879, 1.966, 31.957], [3.878, 3.879, 27.911], [5.826, 3.88, 29.259], [5.824, 5.812, 30.624], [3.879, 5.793, 31.966]]}, "run_times": ["r²SCAN+rVV10 relaxation of a strained layer in VASP, 2 runs (32 atoms): 845 to 1,816 s each on 16 vCPUs (AMD EPYC, Intel Xeon).", "r²SCAN and HSE06 levels of a strained layer in VASP, 2 runs (32 atoms): 364 to 864 s each on 16 vCPUs (AMD EPYC, Intel Xeon).", "r²SCAN levels of a strained layer, without and with spin–orbit coupling, in VASP, 2 runs (32 atoms): 215 to 269 s each on 16 vCPUs (AMD EPYC, Intel Xeon).", "r²SCAN relaxation of the superlattice in VASP (96 atoms): 443 s on 60 vCPUs (AMD EPYC)."]}